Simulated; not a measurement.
{"formula": "CrFe4Ir", "space_group": "F-43m", "property": "optical response and colour of a metal", "method": {"name": "r²SCAN", "program": "dft", "known_error": "In our tests on 21 metals, its reflectance near 633 nm missed the measured one by 4 percentage points in the median, but by 19 to 28 in copper, TiN and AuAl₂, and in an earlier test by 38 in VN."}, "notes": ["The spectrum is that of independent particles, without local fields or spin–orbit coupling. The free electrons' damping isn't calculated, but taken as 0.1 eV. The transitions between bands are smeared by 0.1 eV, and their lifetimes, which would smooth peaks and dips, are left out.", "A reflectance is a flat surface's at normal incidence, and the colour is that of its mirror reflection in daylight. They and ε are means over polarisations. The film is free-standing and has that mean ε, and the sunlight is AM1.5G. The sphere is far smaller than the wavelength, and a value for a range is a mean over photon energy. The dip is the lowest clear local minimum from 390 to 750 nm, and its place is only rough.", "These are the figures of the magnetic order that is given, and can change much with that order. The plasma energy and colour can be far off if the moments are false.", "The lowest plasmon is taken as the first energy at which ε₁ rises through zero with an ε₂ under 2, or under 5 if that zero is sharp. The strongest peak of energy loss can lie far higher. Over 8 eV ε₁ often grazes zero, so the plasmon can be many eV wide, and another zero could have counted. Its energy hasn't been tested against measurement.", "The remaining notes are on the crystal's structure and ground state.", "r²SCAN puts the magnetic metals Cr, Fe and Co too low in energy beside many of their compounds, so one that has been made can seem unstable, most of all where that element is among its competing phases.", "r²SCAN can give a metal moments that are too large, or that the real one lacks, and can choose the wrong order."], "values": {"unscreened_plasma_energy_of_free_electrons_eV": 3.84, "lowest_plasmon_eV": 9.27, "interband_onset_eV": null, "reflectance_percent": {"450 nm": 59, "550 nm": 53, "633 nm": 58, "650 nm": 60}, "permittivity_at_633_nm": {"ε1": -2.8, "ε2": 23}, "dip_in_reflectance": {"wavelength_nm": 540, "reflectance_percent": 53}, "interband_ε2": {"0.5 eV": 31, "0.75 eV": 38, "1 eV": 62, "1.25 eV": 48, "1.5 eV": 39, "2 eV": 22, "3 eV": 20, "5 eV": 9.2}, "plasmonic_quality_−ε1/ε2_at_633_nm": 0.13, "colour_CIELAB": {"L*": 79, "a*": 4, "b*": -3, "C*": 5}, "sunlight_absorbed_by_an_opaque_piece_percent": 39, "daylight_through_a_10_nm_film_percent": 20, "absorption_of_a_small_sphere_in_water_um2_per_um3": {"400 to 700 nm": 11, "700 to 1350 nm": 3.3}, "mean_interband_ε2_from_800_to_2500_nm": 45}, "structure": {"cell": {"a": 6.716}, "sites": [["Cr", "4a", 0, 0, 0], ["Fe", "16e", 0.6245, 0.6245, 0.6245], ["Ir", "4c", 0.25, 0.25, 0.25]], "relaxed_in": "r²SCAN", "starting_structure": "a calculated one from the Alexandria database"}, "ground_state": {"method": "r²SCAN", "program": "dft", "energy_above_hull_meV_per_atom": 113, "magnetic_order": "ferrimagnetic"}, "notes_on_the_results": {"notes": ["The mean ε₁ first rises through zero at 0.53 eV, but with an ε₂ of 39 that is too damped to count as a plasmon. The lowest zero that is sharp, or has little loss, is the plasmon at 9.27 eV.", "Up to 8 eV, the mean ε₂ of the transitions between bands has a local peak of 62 at 1.0 eV. It is already over 1 at 0.3 eV, the lowest energy that is looked at, so no onset is given. A clear window, in which it stays under 1 just above the plasmon, is looked for only where the plasmon lies under 5 eV.", "The absorption of a small sphere of it in water has no strong, clear peak between 0.5 and 5 eV, but rises to 54 μm² per μm³ by 5 eV. The sphere's plasmon needs ε₁ near −3.5 and a small ε₂."]}, "run_times": {"this_property": ["r²SCAN single point with independent-particle optics (6 atoms, 11×11×11 k-mesh, 107 bands, k·p interpolation between the k-points, spin-polarised): 94 s on 4 vCPUs (AMD EPYC)."]}}